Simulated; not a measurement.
{"formula": "Ba3Fe2TiO9", "space_group": "P-3m1", "property": "Bader charges", "method": {"name": "r²SCAN+U (U = 2.5 eV on Fe and 1.4 eV on Ti), with Bader's analysis of the density", "program": "our DFT code", "known_error": "In our tests on over 100 crystals, our DFT code's and VASP's mean charges of an element differed by 0.01 e in the median, and by about 0.3 e at most, in perchlorates, where our DFT code's match a calculation with all the electrons."}, "notes": ["Sites are numbered by element in the order of the structure's list, and are given only where an element's atoms differ by 0.05 e or more.", "A Bader charge is not an oxidation state: in a salt it's usually smaller, and in an alloy it also counts how the atoms share the space.", "Our own script averages the atoms' charges, and gives any maximum of the density on a bond between two like atoms of a non-metal or metalloid to those atoms.", "Electrons between the atoms, as in an electride, count as an atom's unless the density has a maximum there.", "The remaining notes are on the crystal's structure and ground state.", "r²SCAN+U can choose the wrong magnetic order, or give one to a crystal that really has none."], "caution": "The crystal's structure or ground state is in some doubt; see the notes after the results.", "values": {"mean_charges_e": {"Ba": 1.58, "Fe": 1.94, "Ti": 2.33, "O": -1.22}, "charges_of_unlike_sites_e": {"O1": -1.16, "O2": -1.24}, "mean_basin_volumes_Å3": {"Ba": 20.0, "Fe": 7.2, "Ti": 6.9, "O": 11.9}}, "structure": {"cell": {"a": 5.623, "c": 6.883}, "sites": [["Ba", "1a", 0, 0, 0], ["Ba", "2d", "1/3", "2/3", 0.3316], ["Fe", "2d", "1/3", "2/3", 0.8318], ["Ti", "1b", 0, 0, 0.5], ["O", "3e", 0.5, 0, 0], ["O", "6i", 0.1666, 0.8334, 0.6666]], "relaxed_in": "r²SCAN+U (U = 2.5 eV on Fe and 1.4 eV on Ti)", "starting_structure": "a calculated one from the Alexandria database"}, "ground_state": {"method": "r²SCAN+U", "program": "our DFT code", "energy_above_hull_meV_per_atom": 51, "magnetic_order": "ferromagnetic"}, "notes_on_the_results": {"notes": ["The remaining notes are on the crystal's structure and ground state.", "Another structure of this formula, one from the Materials Project in space group P6_3mc, lies 41 meV per atom below the crystal.", "The crystal comes out as a metal with its U, which suits insulators: a U favours moments, and an order of charges or orbitals that would open a gap can be missed."]}, "run_times": {"this_property": ["Our DFT code, r²SCAN+U single point with Bader charges (15 atoms, 486 k-points, spin-polarised): 21 s on 16 vCPUs (AMD EPYC)."]}}